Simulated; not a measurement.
{"formula": "TaW3", "space_group": "Cmcm", "property": "optical response and colour of a metal", "method": {"name": "r²SCAN", "program": "dft", "known_error": "In our tests on 21 metals, its reflectance near 633 nm missed the measured one by 4 percentage points in the median, but by 19 to 28 in copper, TiN and AuAl₂, and in an earlier test by 38 in VN."}, "notes": ["The spectrum is that of independent particles, without local fields or spin–orbit coupling. The free electrons' damping isn't calculated, but taken as 0.1 eV. The transitions between bands are smeared by 0.1 eV, and their lifetimes, which would smooth peaks and dips, are left out.", "A reflectance is a flat surface's at normal incidence, and the colour is that of its mirror reflection in daylight. They and ε are means over polarisations. The film is free-standing and has that mean ε, and the sunlight is AM1.5G. The sphere is far smaller than the wavelength, and a value for a range is a mean over photon energy.", "The lowest plasmon is taken as the first energy at which ε₁ rises through zero with an ε₂ under 2, or under 5 if that zero is sharp."], "values": {"unscreened_plasma_energy_of_free_electrons_eV": 6.46, "least_unscreened_plasma_energy_over_polarisations_eV": 5.86, "polarisation_of_plasmon_and_onset": "along c", "lowest_plasmon_eV": null, "interband_onset_eV": null, "reflectance_percent": {"450 nm": 52, "550 nm": 52, "633 nm": 59, "650 nm": 61}, "permittivity_at_633_nm": {"ε1": -4.5, "ε2": 22}, "interband_ε2": {"0.5 eV": 44, "0.75 eV": 31, "1 eV": 32, "1.25 eV": 34, "1.5 eV": 31, "2 eV": 20, "3 eV": 19, "5 eV": 19}, "plasmonic_quality_−ε1/ε2_at_633_nm": 0.21, "colour_CIELAB": {"L*": 78, "a*": 3, "b*": 2, "C*": 4}, "sunlight_absorbed_by_an_opaque_piece_percent": 37, "daylight_through_a_10_nm_film_percent": 22, "width_of_hyperbolic_range_eV": 0.0, "absorption_of_a_small_sphere_in_water_um2_per_um3": {"400 to 700 nm": 12, "700 to 1350 nm": 4.3}, "mean_interband_ε2_from_800_to_2500_nm": 33}, "structure": {"cell": {"a": 6.389, "b": 9.036, "c": 4.521}, "sites": [["Ta", "4c", 0, 0.1243, 0.25], ["W", "4c", 0, 0.6257, 0.25], ["W", "8g", 0.2473, 0.3749, 0.25]], "relaxed_in": "r²SCAN", "starting_structure": "a calculated one from the Alexandria database"}, "ground_state": {"method": "r²SCAN", "program": "dft", "energy_above_hull_meV_per_atom": 8, "magnetic_order": "none"}, "notes_on_the_results": {"notes": ["The free electrons' plasma energy is 6.46 eV (6.6 along a, 5.9 along b and 6.9 along c). The plasmon is given for light polarised along c, where the crystal conducts best. That polarisation's ε₁ first rises through zero at 2.14 eV, but with an ε₂ of 19 that is too damped to count as a plasmon. That polarisation has no plasmon up to 24 eV.", "Up to 8 eV, the mean ε₂ of the transitions between bands has a local peak of 24 at 5.3 eV. For light polarised along c, the ε₂ of the transitions between bands is already over 1 at 0.3 eV, the lowest energy that is looked at, so no onset is given.", "At 633 nm, depending on the polarisation, it reflects 60% along a, 58% along b and 59% along c, a contrast of 3 points by the unrounded values.", "The absorption of a small sphere of it in water has no strong, clear peak between 0.5 and 5 eV. The sphere's plasmon needs ε₁ near −3.5 and a small ε₂.", "From 3.40 eV to 3.61 eV, ε₁ is negative for one polarisation and positive for another, and that is the widest of several such stretches. But to count as hyperbolic it has to be larger in size than ε₂ in both, and no such range is 0.05 eV wide. Within that stretch it comes nearest at 3.52 eV, where ε is 1.0 + 17i along a, −0.32 + 17i along b and 1.0 + 17i along c."]}, "run_times": {"this_property": ["r²SCAN single point with independent-particle optics (8 atoms, 480 k-points, 80 empty bands): 22 min on 4 vCPUs (AMD EPYC)."]}}